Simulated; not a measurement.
{"formula": "Sr2IrPtN", "space_group": "P4/mmm", "property": "Mössbauer parameters", "of": {"nucleus": "193Ir"}, "method": {"name": "r²SCAN", "program": "dft", "known_error": "These runs use's own PAW data, which differ from the ground state's."}, "notes": ["Spin–orbit coupling is left out, which can move the gradients at and beside Ir and Pt. In our tests it moved some heavy elements' by next to nothing, and Bi's in Bi₂Se₃ by over half."], "structure": {"cell": {"a": 5.383, "c": 3.716}, "sites": [["Sr", "2e", 0, 0.5, 0.5], ["Ir", "1a", 0, 0, 0], ["Pt", "1c", 0.5, 0.5, 0], ["N", "1b", 0, 0, 0.5]], "relaxed_in": "r²SCAN", "starting_structure": "a calculated one from the Alexandria database"}, "values": {"sites": {"Ir": {"isomer_shift_mm_per_s": 2.01, "quadrupole_splitting_mm_per_s": -9.73, "Vzz_1e21_V_per_m2": -63.1, "asymmetry": 0, "Vzz_axis": "along c (towards a neighbouring N)"}}}, "ground_state": {"method": "r²SCAN", "program": "dft", "energy_above_hull_meV_per_atom": 69, "magnetic_order": "none"}, "notes_on_the_results": {"notes": ["The parameters are for atoms at rest. Velocities are for the γ ray of 73 keV. The splitting has the sign of eQVzz, for the ground level's tabulated quadrupole moment Q of +751 mb (Stone, IAEA, INDC(NDS)-0833, 2021).", "By Löwdin's projections in the DFT code, Ir's d orbitals hold 7.73 electrons, and dxy + dx²−y² − (dxz + dyz)/2 − dz² is +1.01, with z along the axis of Vzz. These counts move charge from anions to cations, so they compare only between sites with like neighbours, and to about 0.03 electron. A positive imbalance makes Vzz more positive, but uneven p orbitals, which aren't counted, often outweigh it.", "The isomer shift is against Ir metal, from the density at the nucleus by a straight line that is fitted to the measured shifts of 7 sites. So few sites make the known error itself unsure, and five of them are complex ions, which we calculated in salts of our own choice."]}, "run_times": {"this_property": ["r²SCAN single point with electric field gradients (5 atoms, 3,630 k-points): 36 s on 4 vCPUs (Intel Xeon).", "r²SCAN single point with electric field gradients on a coarser k-mesh as a check (5 atoms, 1,764 k-points): 17 s on 4 vCPUs (Intel Xeon).", "r²SCAN single point (5 atoms, 800 k-points): 12 s on 4 vCPUs (Intel Xeon).", "Together these used 4.3 vCPU-minutes."]}}